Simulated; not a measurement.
{"material": "amorphous SiO₂/largely crystalline HfO₂ with an oxide layer of 50% La and 50% Li", "family": "dipole layers between amorphous silica and largely crystalline hafnia", "design": {"dopant": "La", "codopant": "Li", "share": 50}, "added_cations_1e14_per_cm2": {"La": 3.63, "Li": 3.63}, "method": "Learned potentials made this structure. NEP89 quenched the two films, and PET-MAD relaxed them, and then, with every mass set to 25 u, melted the middle of the stack at 5000 K, held it at 3200 K for 4.5 ps, cooled it to 1400 K in 9 ps and then to 100 K, and relaxed it. r²SCAN at 500 eV (PAW, Γ point, dipole correction) then relaxed it for up to 12 steps, towards 0.12 eV/Å. Atoms tagged 0 stayed where the potentials put them, and those tagged 2 moved as one body. The undoped stacks' and crystalline oxides' values were calculated beforehand in the DFT code, with the same PAW files. A threshold shift is the vacuum step of a blank, which is the same stack with a layer of HfO₂, less this stack's.", "check_against_measurements": "This method missed its check: for six elements, differences between mean shifts were 0.32 V off, where 0.25 was allowed and predicting no change gives 0.44. That supports a large change's direction, and not its size. The other quantities are unchecked. No measured shift was compared for Li.", "limits": "There is no silicon channel, gate metal or fixed charge, and the layer was put at the interface by hand. The potentials have no explicit long-range electrostatics. PET-MAD's energies favour large dipoles more than r²SCAN's do, so it probably exaggerates differences between layers. The slab's free faces can set its gap. The melt's height is fixed by an assumed volume for each oxide, which the added thickness mostly repeats.", "note": "This is one small glass. Its step scatters from glass to glass by 0.6 to 1.2 V, depending on the layer, so only the mean of many is a prediction. A state's shares are as the DFT code divides it among the atoms, and another division would give other shares.", "zero_of_the_shifts": "The blank only adds HfO₂ to HfO₂, which should shift nothing, yet its vacuum step lies 0.26 ± 0.05 V from that of the stack with no layer, for an unknown cause. So the zero of these shifts is unsure by about that much, and those from the blank were mostly more negative than the measured ones.", "threshold_shift_of_all_cells_V": {"mean": -0.989, "standard_error": 0.079, "cells": 128, "mean_from_the_stack_with_no_layer": -0.724}, "r2SCAN": {"vacuum_step_hafnia_less_silica_eV": -0.326, "slab_gap_eV": 4.153, "highest_filled_state_shares": {"O": 0.95, "Si": 0.0, "Hf": 0.04, "Li": 0.0, "La": 0.0}, "lowest_empty_state_shares": {"O": 0.36, "Si": 0.0, "Hf": 0.38, "Li": 0.01, "La": 0.25}, "threshold_shift_V": -1.258, "largest_force_left_eV_per_angstrom": 0.105, "dopants": {"La": {"effective_coordination_number": 6.03, "oxygen_bond_angstrom": 2.449, "share_of_its_oxygens_on_Si": 0.52, "share_of_its_oxygens_on_Hf": 0.62}, "Li": {"effective_coordination_number": 3.3, "oxygen_bond_angstrom": 1.96, "share_of_its_oxygens_on_Si": 0.67, "share_of_its_oxygens_on_Hf": 0.87}}, "Si_O_Si_bridges": 40, "oxygens_on_one_Si": 16, "O_O_bonds": 0}, "structure_from_the_learned_potentials": {"cell_angstrom": [10.5, 10.5, 28.0], "elements": "O O Si O O O O Si O O O Si O O O Si O Si Si O O O O O O O Si O Si Si O O O Si O O Si O Si O Si O O O O Si O O Si O Si O O O O Si O O Si O O Si Si O O Si Si O Si Si O O O Hf O Hf O Hf Hf Hf Hf Hf O O O O O Hf O O O O O O O Hf O Hf O Hf O Hf O O Hf O Hf O Hf O O O Hf O O O O Hf O O O O O Hf O Hf Hf O O O Hf O Hf O O O O Hf O Hf O O O O O O Li O O La O La O La Li O Li O Li La", "tags": "0111011001111001111101001101100101010000011001100000110001111011000011011112221212222212111212112221222111221211112221221212112112111111222221211111111111111111", "positions_angstrom": [[8.967, 6.445, 8.064], [8.572, 0.494, 10.43], [0.667, 2.709, 13.791], [4.972, 6.776, 9.638], [9.405, 0.626, 7.95], [8.738, 6.907, 12.529], [9.53, 4.752, 10.275], [9.169, 3.607, 6.195], [5.308, 5.463, 5.236], [4.628, 2.473, 15.96], [6.183, 7.53, 12.046], [7.555, 6.623, 11.526], [3.891, 6.272, 12.021], [7.286, 8.563, 7.827], [1.901, 3.538, 7.477], [3.122, 1.113, 12.718], [6.415, 2.195, 10.395], [2.016, 4.328, 8.884], [9.649, 10.432, 9.371], [2.865, 9.578, 9.683], [4.008, 9.13, 7.316], [3.604, 4.711, 9.05], [6.119, 5.39, 7.668], [0.86, 5.498, 8.737], [2.047, 0.007, 12.137], [6.097, 10.478, 11.15], [3.455, 10.267, 8.312], [7.285, 9.742, 19.281], [1.638, 9.676, 10.788], [6.698, 5.622, 6.117], [3.082, 10.198, 5.154], [0.583, 0.158, 10.036], [2.336, 0.606, 7.488], [7.347, 1.135, 11.265], [7.866, 4.524, 5.77], [7.671, 6.459, 15.426], [9.377, 0.523, 6.323], [7.292, 7.122, 5.761], [1.704, 3.716, 5.874], [3.676, 7.601, 5.021], [1.979, 0.696, 5.893], [1.142, 8.259, 11.341], [6.537, 5.35, 11.257], [3.804, 6.419, 7.201], [4.608, 0.813, 8.834], [9.118, 6.039, 15.902], [3.719, 0.342, 13.986], [8.884, 2.026, 5.87], [8.414, 7.812, 8.738], [9.402, 3.874, 7.78], [4.685, 5.792, 8.392], [0.396, 0.261, 5.745], [1.481, 3.646, 10.274], [2.178, 2.317, 13.302], [2.661, 4.949, 5.311], [9.754, 5.168, 8.685], [0.123, 4.007, 5.512], [0.922, 5.688, 11.951], [5.618, 3.765, 15.659], [4.951, 4.843, 14.71], [7.811, 7.369, 10.131], [7.172, 8.71, 6.193], [0.335, 4.366, 11.259], [3.991, 1.574, 11.419], [8.358, 9.813, 5.824], [4.127, 9.036, 5.7], [3.829, 6.07, 5.618], [2.122, 2.226, 5.317], [5.227, 6.404, 11.211], [5.147, 1.121, 10.37], [5.762, 9.239, 5.527], [9.596, 8.842, 9.061], [9.257, 4.754, 16.993], [8.403, 1.726, 14.954], [3.702, 9.679, 19.358], [3.809, 9.43, 21.445], [0.308, 5.549, 22.924], [2.056, 1.594, 22.548], [3.713, 8.384, 17.793], [7.305, 4.186, 21.455], [5.588, 5.808, 18.761], [2.058, 6.846, 22.553], [9.048, 5.596, 20.973], [7.31, 7.994, 22.979], [9.045, 0.345, 20.961], [0.307, 7.992, 22.975], [5.539, 4.324, 17.269], [0.307, 4.183, 21.45], [9.362, 9.749, 17.338], [7.099, 3.202, 15.345], [5.966, 8.58, 14.659], [5.56, 8.316, 21.164], [2.024, 7.241, 17.344], [2.056, 5.595, 20.969], [2.064, 4.54, 17.254], [0.358, 8.427, 17.857], [7.305, 2.741, 22.977], [7.307, 9.432, 21.445], [9.054, 3.07, 21.161], [8.977, 5.808, 18.882], [9.056, 8.316, 21.161], [0.306, 9.431, 21.446], [7.302, 0.299, 22.919], [0.272, 6.951, 19.244], [8.915, 0.636, 18.686], [7.136, 1.644, 18.447], [9.053, 1.595, 22.547], [5.556, 3.069, 21.163], [1.998, 0.616, 18.822], [5.559, 5.598, 20.971], [3.903, 1.675, 18.871], [3.811, 6.94, 19.213], [0.303, 7.281, 13.163], [9.233, 1.975, 16.83], [3.809, 0.296, 22.918], [2.059, 3.066, 21.158], [0.308, 2.739, 22.97], [0.3, 3.172, 17.388], [5.554, 0.346, 20.959], [3.808, 7.99, 22.975], [7.377, 4.491, 19.312], [2.058, 8.316, 21.161], [9.421, 7.164, 17.108], [5.559, 6.845, 22.557], [2.013, 7.822, 14.152], [3.623, 3.183, 17.59], [5.555, 1.592, 22.548], [7.27, 6.921, 18.698], [3.769, 4.423, 19.265], [0.299, 0.298, 22.918], [5.621, 0.446, 18.873], [0.264, 4.39, 19.179], [2.032, 5.813, 18.884], [10.332, 6.124, 14.842], [9.999, 8.981, 13.861], [0.194, 1.702, 18.921], [7.304, 5.549, 22.935], [9.056, 6.846, 22.557], [3.804, 2.738, 22.977], [3.807, 4.182, 21.452], [2.054, 0.343, 20.965], [1.989, 1.978, 17.218], [3.807, 5.548, 22.927], [5.132, 9.895, 17.216], [0.449, 9.702, 19.382], [10.307, 1.359, 14.152], [7.401, 3.344, 17.734], [0.648, 3.519, 15.183], [7.736, 1.3, 12.81], [7.581, 9.23, 13.324], [7.576, 0.075, 15.296], [4.487, 6.999, 14.312], [1.987, 9.736, 17.238], [1.41, 10.005, 14.698], [4.913, 0.558, 15.45], [5.09, 7.113, 17.045], [1.386, 5.227, 15.501], [10.42, 3.369, 12.477], [2.284, 6.709, 11.14], [7.178, 8.462, 16.767]]}, "structure_after_r2SCAN": {"cell_angstrom": [10.5, 10.5, 28.0], "elements": "O O Si O O O O Si O O O Si O O O Si O Si Si O O O O O O O Si O Si Si O O O Si O O Si O Si O Si O O O O Si O O Si O Si O O O O Si O O Si O O Si Si O O Si Si O Si Si O O O Hf O Hf O Hf Hf Hf Hf Hf O O O O O Hf O O O O O O O Hf O Hf O Hf O Hf O O Hf O Hf O Hf O O O Hf O O O O Hf O O O O O Hf O Hf Hf O O O Hf O Hf O O O O Hf O Hf O O O O O O Li O O La O La O La Li O Li O Li La", "tags": "0111011001111001111101001101100101010000011001100000110001111011000011011112221212222212111212112221222111221211112221221212112112111111222221211111111111111111", "positions_angstrom": [[8.967, 6.445, 8.064], [8.538, 0.398, 10.394], [0.58, 2.737, 13.67], [4.966, 6.803, 9.605], [9.405, 0.626, 7.95], [8.744, 6.839, 12.422], [9.496, 4.765, 10.251], [9.169, 3.607, 6.195], [5.308, 5.463, 5.236], [4.536, 2.498, 15.756], [6.158, 7.45, 12.013], [7.532, 6.566, 11.464], [3.845, 6.228, 11.93], [7.286, 8.563, 7.827], [1.901, 3.538, 7.477], [3.088, 1.207, 12.615], [6.44, 2.211, 10.285], [2.013, 4.323, 8.882], [9.653, 10.4, 9.345], [2.867, 9.556, 9.651], [4.008, 9.13, 7.316], [3.601, 4.71, 9.044], [6.119, 5.39, 7.668], [0.86, 5.498, 8.737], [2.066, 0.05, 12.031], [6.066, 10.534, 11.141], [3.455, 10.267, 8.312], [7.126, 9.873, 19.003], [1.633, 9.692, 10.724], [6.698, 5.622, 6.117], [3.082, 10.198, 5.154], [0.582, 0.182, 9.982], [2.336, 0.606, 7.488], [7.348, 1.158, 11.168], [7.866, 4.524, 5.77], [7.556, 6.633, 15.112], [9.377, 0.523, 6.323], [7.292, 7.122, 5.761], [1.704, 3.716, 5.874], [3.676, 7.601, 5.021], [1.979, 0.696, 5.893], [1.128, 8.272, 11.244], [6.518, 5.304, 11.149], [3.804, 6.419, 7.201], [4.608, 0.813, 8.834], [8.962, 6.154, 15.667], [3.678, 0.449, 13.879], [8.884, 2.026, 5.87], [8.414, 7.812, 8.738], [9.402, 3.874, 7.78], [4.685, 5.792, 8.392], [0.396, 0.261, 5.745], [1.448, 3.62, 10.24], [2.093, 2.38, 13.167], [2.661, 4.949, 5.311], [9.754, 5.168, 8.685], [0.123, 4.007, 5.512], [0.922, 5.687, 11.882], [5.498, 3.795, 15.421], [4.835, 4.83, 14.428], [7.764, 7.41, 10.115], [7.172, 8.71, 6.193], [0.31, 4.376, 11.208], [3.984, 1.689, 11.342], [8.358, 9.813, 5.824], [4.127, 9.036, 5.7], [3.829, 6.07, 5.618], [2.122, 2.226, 5.317], [5.2, 6.351, 11.16], [5.143, 1.177, 10.337], [5.762, 9.239, 5.527], [9.626, 8.814, 9.028], [9.045, 4.859, 16.742], [8.297, 1.806, 14.759], [3.528, 9.798, 19.093], [3.642, 9.557, 21.171], [0.141, 5.676, 22.651], [1.89, 1.721, 22.275], [3.557, 8.492, 17.555], [7.138, 4.313, 21.181], [5.425, 5.9, 18.497], [1.891, 6.973, 22.279], [8.881, 5.724, 20.7], [7.143, 8.121, 22.706], [8.878, 0.473, 20.688], [0.14, 8.119, 22.702], [5.394, 4.419, 16.999], [0.14, 4.31, 21.177], [9.205, 9.867, 17.093], [7.0, 3.285, 15.125], [5.814, 8.73, 14.46], [5.393, 8.443, 20.891], [1.862, 7.357, 17.114], [1.889, 5.722, 20.696], [1.931, 4.655, 17.001], [0.188, 8.533, 17.618], [7.138, 2.868, 22.704], [7.14, 9.559, 21.172], [8.887, 3.197, 20.888], [8.804, 5.925, 18.626], [8.889, 8.443, 20.888], [0.139, 9.558, 21.173], [7.135, 0.426, 22.646], [0.102, 7.073, 18.997], [8.765, 0.763, 18.434], [6.976, 1.777, 18.194], [8.886, 1.723, 22.274], [5.388, 3.197, 20.89], [1.844, 0.732, 18.569], [5.392, 5.725, 20.698], [3.745, 1.795, 18.628], [3.66, 7.062, 18.964], [0.26, 7.326, 13.043], [9.077, 2.094, 16.644], [3.642, 0.423, 22.644], [1.892, 3.194, 20.885], [0.14, 2.866, 22.697], [0.153, 3.281, 17.171], [5.387, 0.474, 20.686], [3.641, 8.118, 22.702], [7.214, 4.603, 19.037], [1.89, 8.444, 20.887], [9.24, 7.273, 16.88], [5.392, 6.972, 22.284], [1.97, 7.867, 14.026], [3.479, 3.275, 17.329], [5.388, 1.719, 22.274], [7.097, 7.038, 18.469], [3.621, 4.54, 18.991], [0.132, 0.426, 22.644], [5.466, 0.589, 18.612], [0.106, 4.52, 18.916], [1.877, 5.93, 18.621], [10.244, 6.2, 14.693], [9.943, 9.031, 13.663], [0.051, 1.826, 18.695], [7.137, 5.676, 22.662], [8.889, 6.974, 22.284], [3.637, 2.866, 22.704], [3.64, 4.31, 21.178], [1.887, 0.471, 20.692], [1.835, 2.085, 16.979], [3.64, 5.676, 22.653], [4.994, 9.98, 16.989], [0.285, 9.825, 19.114], [10.254, 1.383, 14.06], [7.298, 3.47, 17.443], [0.521, 3.612, 15.009], [7.757, 1.406, 12.681], [7.51, 9.234, 13.191], [7.401, 0.196, 15.106], [4.407, 7.028, 14.205], [1.835, 9.84, 16.986], [1.384, 10.084, 14.546], [5.006, 0.52, 15.215], [4.928, 7.19, 16.792], [1.291, 5.311, 15.3], [10.311, 3.37, 12.37], [2.265, 6.723, 11.069], [7.031, 8.595, 16.596]]}, "run_times": ["melt and quench of 2 cells with the learned potential PET-MAD, 64 runs (160 atoms): 3,018 to 5,734 s each on 4 vCPUs (AMD EPYC, Intel Xeon).", "r²SCAN relaxation, 128 runs (160 atoms): 147 to 932 s each on 16 vCPUs (AMD EPYC, Intel Xeon).", "HSE06 single point, 4 runs (160 atoms): 391 to 880 s each on 16 vCPUs (AMD EPYC, Intel Xeon)."]}